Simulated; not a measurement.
{"material": "amorphous Nb₀.₈Ga₀.₂O₂.₃ on Si", "family": "amorphous insulators on silicon, germanium and other cubic channels", "design": {"channel": "Si", "host": "Nb", "guest": "Ga", "share": 0.2, "nitrogen": 0}, "what": "one periodic stack of amorphous Nb₀.₈Ga₀.₂O₂.₃ and Si(001), with two interfaces", "formula": "Ga7Nb27O94Si88", "method": "A stack is periodic, with two abrupt interfaces on Si(001), and has no native oxide, interlayer, hydrogen or fixed charge. The insulator has just enough extra anions to take the electrons of the faces' cut bonds. The insulator was melted and quenched between the faces by the learned potential PET-MAD, with every mass set to 25 u, under restraints that keep the channel whole, its back bonds free of anions, the anions apart and the film unpolarised. Then r²SCAN relaxed it for up to about eight steps at one k-point, with the channel's inner planes held, and lined up the two sides by the potentials at their atoms. The insulator's edges are medians over 6 cells of the glass alone, which PET-MAD quenched and r²SCAN relaxed. They are from PBE0 with 1/ε∞ of exact exchange, in one snapshot of PET-MAD's zero-point and 300 K vibrations. The channel's edges are HSE06's at r²SCAN's lattice, with the valence edge raised as spin–orbit coupling raises r²SCAN's. The code is our DFT code, but for the channel's lattice and spin–orbit shift and the glass's ε∞, which are VASP's.", "check_against_measurements": {"summary": "This method failed its check, against internal photoemission from one group on 12 channels and photoemission from seven groups on silicon. Between channels, a change in the insulator's conduction edge over the channel's valence edge was 0.68 eV off (root mean square), where 0.5 was allowed and predicting no change gives 0.70. A change of insulator was 0.69 eV off for electrons, against 0.64, and 0.87 for holes, against 0.92. Without silica, both were about twice as far off as predicting no change. Against internal photoemission, the conduction edges of insulators other than silica lay 0.5 eV too low on silicon, on average, and 0.5 eV too high on germanium. Barriers for holes were 0.7 eV too high on average, and Al₂O₃'s and HfO₂'s on silicon 0.9 to 2.3 eV too high. Nine of the alloy channels weren't compared, SiGe among them. The channel's gap, which the barrier for electrons subtracts, is unchecked, as are the density, the permittivity and the bonds.", "properties": {}}, "caveats": ["The potential feels no long-range field, and it sets where the ions near the interface end up, and so the interface's dipole. Melting eight pairs again in r²SCAN moved their mean barriers by up to 0.7 eV, and the standard errors leave that out.", "A stack has a gap if r²SCAN gives it over 0.3 eV at its one k-point. The others are averaged in, and the mean is unsound if they are the majority.", "By our own rule, a cell is partly crystallised if its cations' strongest Bragg peak is over half a perfect crystal's. Glassy ones have 0.15 to 0.4 of it, and some lie between.", "The hybrid's gaps of these glasses can miss those of real films by about 2 eV either way. Silica's is 9.9 eV against a measured 8.9 (Afanas'ev and Stesmans, 2000)."], "this_stack": {"electron_barrier_ev": 0.372, "hole_barrier_ev": 4.107, "r2scan_gap_at_one_k_point_ev": 0.267}, "mean_of_all_stacks": {"electron_barrier_ev": 0.41, "hole_barrier_ev": 4.07, "percent_with_a_gap": 50.0}, "partly_crystallised": false, "strongest_bragg_peak_of_the_cations": 0.317, "mean_atom_of_the_channel_faces": {"bonds_to_insulator_anions": 2.0, "bonds_to_insulator_cations": 0.0, "bonds_along_the_face": 0.0, "share_with_under_four_bonds": 0.0}, "largest_force_left_ev_angstrom": 0.121, "quench_ps": 13.8, "structure_from_learned_potential": {"lattice_angstrom": [[10.88, 0.0, 0.0], [0.0, 10.88, 0.0], [0.0, 0.0, 33.259]], "sites_fractional": [["Si", 0.9769, 0.9863, 0.4104], ["Si", 0.2637, 0.2737, 0.4053], ["Si", 0.9673, 0.475, 0.4064], ["Si", 0.2543, 0.774, 0.4126], ["Si", 0.4659, 0.9832, 0.4136], ["Si", 0.7546, 0.2749, 0.4094], ["Si", 0.4748, 0.476, 0.4075], ["Si", 0.7754, 0.7715, 0.4083], ["Si", 0.1176, 0.3763, 0.3664], ["Si", 0.3714, 0.1239, 0.3685], ["Si", 0.1228, 0.8826, 0.3689], ["Si", 0.368, 0.63, 0.3715], ["Si", 0.6202, 0.3778, 0.3658], ["Si", 0.8667, 0.1281, 0.3703], ["Si", 0.6181, 0.8775, 0.3727], ["Si", 0.8725, 0.6263, 0.3663], ["Si", 0.9962, 0.2452, 0.3273], ["Si", 0.2486, 0.0008, 0.327], ["Si", 0.0032, 0.7507, 0.3275], ["Si", 0.2475, 0.504, 0.3279], ["Si", 0.4996, 0.2462, 0.327], ["Si", 0.7445, 0.0001, 0.3291], ["Si", 0.4987, 0.7496, 0.3295], ["Si", 0.7473, 0.5016, 0.3261], ["Si", 0.125, 0.125, 0.2862], ["Si", 0.375, 0.375, 0.2862], ["Si", 0.125, 0.625, 0.2862], ["Si", 0.375, 0.875, 0.2862], ["Si", 0.625, 0.125, 0.2862], ["Si", 0.875, 0.375, 0.2862], ["Si", 0.625, 0.625, 0.2862], ["Si", 0.875, 0.875, 0.2862], ["Si", 0.0, 0.0, 0.2453], ["Si", 0.25, 0.25, 0.2453], ["Si", 0.0, 0.5, 0.2453], ["Si", 0.25, 0.75, 0.2453], ["Si", 0.5, 0.0, 0.2453], ["Si", 0.75, 0.25, 0.2453], ["Si", 0.5, 0.5, 0.2453], ["Si", 0.75, 0.75, 0.2453], ["Si", 0.125, 0.375, 0.2044], ["Si", 0.375, 0.125, 0.2044], ["Si", 0.125, 0.875, 0.2044], ["Si", 0.375, 0.625, 0.2044], ["Si", 0.625, 0.375, 0.2044], ["Si", 0.875, 0.125, 0.2044], ["Si", 0.625, 0.875, 0.2044], ["Si", 0.875, 0.625, 0.2044], ["Si", 0.0, 0.25, 0.1636], ["Si", 0.25, 0.0, 0.1636], ["Si", 0.0, 0.75, 0.1636], ["Si", 0.25, 0.5, 0.1636], ["Si", 0.5, 0.25, 0.1636], ["Si", 0.75, 0.0, 0.1636], ["Si", 0.5, 0.75, 0.1636], ["Si", 0.75, 0.5, 0.1636], ["Si", 0.125, 0.125, 0.1227], ["Si", 0.375, 0.375, 0.1227], ["Si", 0.125, 0.625, 0.1227], ["Si", 0.375, 0.875, 0.1227], ["Si", 0.625, 0.125, 0.1227], ["Si", 0.875, 0.375, 0.1227], ["Si", 0.625, 0.625, 0.1227], ["Si", 0.875, 0.875, 0.1227], ["Si", 0.9987, 0.0015, 0.0803], ["Si", 0.2493, 0.2518, 0.0806], ["Si", 0.0046, 0.4981, 0.082], ["Si", 0.2483, 0.7492, 0.082], ["Si", 0.5023, 0.9977, 0.0838], ["Si", 0.7487, 0.2509, 0.0801], ["Si", 0.4985, 0.5001, 0.0798], ["Si", 0.7494, 0.7502, 0.0816], ["Si", 0.1305, 0.3803, 0.0379], ["Si", 0.3784, 0.1204, 0.0439], ["Si", 0.1232, 0.872, 0.0407], ["Si", 0.3704, 0.6263, 0.0396], ["Si", 0.6229, 0.3769, 0.0375], ["Si", 0.8748, 0.1248, 0.0378], ["Si", 0.6228, 0.8752, 0.0416], ["Si", 0.8771, 0.6236, 0.0431], ["Si", 0.9788, 0.2794, 0.0], ["Si", 0.2746, 0.9767, 0.004], ["Si", 0.0137, 0.728, 0.0007], ["Si", 0.2296, 0.5303, 0.994], ["Si", 0.5177, 0.2198, 0.0013], ["Si", 0.7248, 0.0153, 0.9993], ["Si", 0.4771, 0.7725, 0.0011], ["Si", 0.7748, 0.4869, 0.0004], ["Nb", 0.9693, 0.594, 0.7788], ["O", 0.6164, 0.9931, 0.6024], ["Nb", 0.6895, 0.3632, 0.8433], ["O", 0.2594, 0.3449, 0.7626], ["O", 0.9795, 0.0098, 0.934], ["O", 0.349, 0.4782, 0.7074], ["Nb", 0.0124, 0.9094, 0.7716], ["Nb", 0.8712, 0.8726, 0.9196], ["O", 0.5736, 0.9212, 0.8132], ["O", 0.5934, 0.2792, 0.877], ["O", 0.2595, 0.5548, 0.8285], ["O", 0.311, 0.3138, 0.6575], ["O", 0.6806, 0.0289, 0.7441], ["O", 0.5048, 0.4659, 0.6278], ["O", 0.2526, 0.148, 0.7246], ["Nb", 0.1667, 0.8395, 0.8647], ["O", 0.9907, 0.8379, 0.8775], ["O", 0.1759, 0.7264, 0.4505], ["O", 0.8859, 0.9831, 0.5752], ["O", 0.0453, 0.4366, 0.7983], ["O", 0.9468, 0.7746, 0.9597], ["Nb", 0.2993, 0.5516, 0.8922], ["O", 0.2705, 0.0443, 0.7995], ["O", 0.3887, 0.0339, 0.6605], ["O", 0.7356, 0.2907, 0.7331], ["O", 0.6259, 0.1235, 0.9886], ["O", 0.4096, 0.6682, 0.669], ["Nb", 0.4508, 0.0216, 0.6045], ["O", 0.117, 0.0451, 0.5337], ["Nb", 0.2635, 0.5253, 0.7753], ["O", 0.3987, 0.6301, 0.7666], ["Ga", 0.5995, 0.1542, 0.4891], ["O", 0.6191, 0.4021, 0.7937], ["O", 0.7193, 0.7218, 0.8055], ["O", 0.0307, 0.0404, 0.4518], ["Nb", 0.2807, 0.9591, 0.7001], ["O", 0.4968, 0.035, 0.4591], ["O", 0.9313, 0.6248, 0.8318], ["Nb", 0.022, 0.9157, 0.552], ["O", 0.5346, 0.518, 0.4493], ["O", 0.7309, 0.1847, 0.8118], ["O", 0.2821, 0.4075, 0.592], ["O", 0.5979, 0.5507, 0.7167], ["Ga", 0.2969, 0.6119, 0.5472], ["O", 0.9326, 0.7666, 0.7548], ["O", 0.5371, 0.4481, 0.9343], ["O", 0.5065, 0.2409, 0.7176], ["O", 0.4463, 0.6309, 0.8904], ["O", 0.3642, 0.8801, 0.5984], ["O", 0.6762, 0.2297, 0.4469], ["O", 0.04, 0.2422, 0.9574], ["O", 0.0284, 0.5339, 0.4461], ["O", 0.704, 0.0662, 0.5172], ["O", 0.1117, 0.9614, 0.7305], ["Nb", 0.7281, 0.6849, 0.5076], ["O", 0.111, 0.4533, 0.8859], ["O", 0.1158, 0.8372, 0.8073], ["O", 0.0074, 0.1757, 0.8705], ["O", 0.203, 0.7031, 0.8957], ["O", 0.8641, 0.3356, 0.848], ["O", 0.0085, 0.8193, 0.5056], ["O", 0.3755, 0.8766, 0.987], ["Ga", 0.7237, 0.9686, 0.5593], ["O", 0.4862, 0.1407, 0.7922], ["Nb", 0.1112, 0.1141, 0.9257], ["Nb", 0.602, 0.5898, 0.9243], ["O", 0.204, 0.2167, 0.445], ["O", 0.8729, 0.3795, 0.9887], ["O", 0.6922, 0.5254, 0.8695], ["Nb", 0.8716, 0.109, 0.8365], ["O", 0.103, 0.8207, 0.5887], ["O", 0.7574, 0.9454, 0.9577], ["O", 0.2287, 0.2557, 0.5234], ["O", 0.7398, 0.7044, 0.4496], ["O", 0.1827, 0.9887, 0.8881], ["O", 0.3922, 0.4849, 0.5286], ["O", 0.7415, 0.5593, 0.9594], ["O", 0.1434, 0.5816, 0.5261], ["O", 0.1887, 0.2642, 0.829], ["O", 0.4092, 0.1826, 0.5863], ["O", 0.7426, 0.8011, 0.5473], ["O", 0.8796, 0.8747, 0.4198], ["Nb", 0.3533, 0.3131, 0.5527], ["O", 0.021, 0.1108, 0.7903], ["Nb", 0.6896, 0.8645, 0.7775], ["O", 0.3696, 0.3727, 0.4181], ["O", 0.3784, 0.8577, 0.7274], ["Nb", 0.6273, 0.179, 0.7585], ["Ga", 0.7819, 0.6659, 0.8529], ["O", 0.2826, 0.5073, 0.9484], ["Nb", 0.0504, 0.6526, 0.4879], ["O", 0.8439, 0.5237, 0.7523], ["Ga", 0.6957, 0.4483, 0.7442], ["Nb", 0.4312, 0.8777, 0.4992], ["Nb", 0.0489, 0.3527, 0.8497], ["Nb", 0.4265, 0.0089, 0.829], ["O", 0.2044, 0.8527, 0.666], ["O", 0.9778, 0.2626, 0.4954], ["O", 0.6461, 0.5479, 0.5248], ["O", 0.5672, 0.7899, 0.4941], ["Nb", 0.4829, 0.6762, 0.7185], ["O", 0.1171, 0.6275, 0.9874], ["O", 0.2508, 0.2207, 0.9078], ["O", 0.1326, 0.6106, 0.7528], ["O", 0.7504, 0.7513, 0.8982], ["O", 0.3392, 0.8659, 0.8431], ["O", 0.5366, 0.7075, 0.9621], ["O", 0.211, 0.0491, 0.9672], ["Ga", 0.2411, 0.7861, 0.6175], ["Nb", 0.4157, 0.2574, 0.9037], ["O", 0.3635, 0.8732, 0.4326], ["O", 0.8098, 0.0165, 0.875], ["Nb", 0.3499, 0.2983, 0.7099], ["O", 0.3285, 0.7615, 0.5222], ["O", 0.8508, 0.9586, 0.7974], ["Nb", 0.0983, 0.1654, 0.4889], ["O", 0.4533, 0.9905, 0.5382], ["O", 0.374, 0.3977, 0.8747], ["O", 0.8613, 0.377, 0.4199], ["O", 0.8895, 0.6163, 0.5075], ["O", 0.2872, 0.6305, 0.6028], ["Ga", 0.5336, 0.4525, 0.4989], ["O", 0.5093, 0.2869, 0.5119], ["Nb", 0.1844, 0.1735, 0.7815], ["O", 0.6141, 0.7932, 0.7331], ["O", 0.4448, 0.2436, 0.9593], ["O", 0.4381, 0.0965, 0.876], ["Nb", 0.3582, 0.4946, 0.6418]]}, "structure_after_r2scan": {"lattice_angstrom": [[10.88, 0.0, 0.0], [0.0, 10.88, 0.0], [0.0, 0.0, 33.259]], "sites_fractional": [["Si", 0.9791, 0.9825, 0.4097], ["Si", 0.2659, 0.2738, 0.4039], ["Si", 0.9715, 0.4703, 0.4041], ["Si", 0.2602, 0.7701, 0.4108], ["Si", 0.4707, 0.9794, 0.4123], ["Si", 0.7594, 0.2728, 0.4074], ["Si", 0.4778, 0.4732, 0.4067], ["Si", 0.7788, 0.7693, 0.4072], ["Si", 0.1208, 0.374, 0.3646], ["Si", 0.3734, 0.1221, 0.3687], ["Si", 0.1255, 0.8804, 0.369], ["Si", 0.3723, 0.6274, 0.3708], ["Si", 0.6225, 0.3762, 0.3654], ["Si", 0.8706, 0.1252, 0.3699], ["Si", 0.6213, 0.8748, 0.3721], ["Si", 0.8756, 0.6249, 0.366], ["Si", 0.9965, 0.2442, 0.3265], ["Si", 0.2492, 0.0005, 0.3268], ["Si", 0.0042, 0.7505, 0.327], ["Si", 0.2492, 0.5039, 0.3271], ["Si", 0.5001, 0.246, 0.3266], ["Si", 0.746, 0.9998, 0.3286], ["Si", 0.4997, 0.7493, 0.3287], ["Si", 0.7482, 0.5017, 0.3258], ["Si", 0.125, 0.125, 0.2862], ["Si", 0.375, 0.375, 0.2862], ["Si", 0.125, 0.625, 0.2862], ["Si", 0.375, 0.875, 0.2862], ["Si", 0.625, 0.125, 0.2862], ["Si", 0.875, 0.375, 0.2862], ["Si", 0.625, 0.625, 0.2862], ["Si", 0.875, 0.875, 0.2862], ["Si", 0.0, 0.0, 0.2453], ["Si", 0.25, 0.25, 0.2453], ["Si", 0.0, 0.5, 0.2453], ["Si", 0.25, 0.75, 0.2453], ["Si", 0.5, 0.0, 0.2453], ["Si", 0.75, 0.25, 0.2453], ["Si", 0.5, 0.5, 0.2453], ["Si", 0.75, 0.75, 0.2453], ["Si", 0.125, 0.375, 0.2044], ["Si", 0.375, 0.125, 0.2044], ["Si", 0.125, 0.875, 0.2044], ["Si", 0.375, 0.625, 0.2044], ["Si", 0.625, 0.375, 0.2044], ["Si", 0.875, 0.125, 0.2044], ["Si", 0.625, 0.875, 0.2044], ["Si", 0.875, 0.625, 0.2044], ["Si", 0.0, 0.25, 0.1636], ["Si", 0.25, 0.0, 0.1636], ["Si", 0.0, 0.75, 0.1636], ["Si", 0.25, 0.5, 0.1636], ["Si", 0.5, 0.25, 0.1636], ["Si", 0.75, 0.0, 0.1636], ["Si", 0.5, 0.75, 0.1636], ["Si", 0.75, 0.5, 0.1636], ["Si", 0.125, 0.125, 0.1227], ["Si", 0.375, 0.375, 0.1227], ["Si", 0.125, 0.625, 0.1227], ["Si", 0.375, 0.875, 0.1227], ["Si", 0.625, 0.125, 0.1227], ["Si", 0.875, 0.375, 0.1227], ["Si", 0.625, 0.625, 0.1227], ["Si", 0.875, 0.875, 0.1227], ["Si", 0.9993, 0.0013, 0.081], ["Si", 0.2497, 0.2517, 0.0812], ["Si", 0.0058, 0.4965, 0.0825], ["Si", 0.2504, 0.7476, 0.0822], ["Si", 0.501, 0.9997, 0.0844], ["Si", 0.7487, 0.2516, 0.0801], ["Si", 0.5005, 0.4991, 0.0796], ["Si", 0.7503, 0.7491, 0.0824], ["Si", 0.1315, 0.3783, 0.0381], ["Si", 0.3793, 0.1241, 0.0438], ["Si", 0.124, 0.8722, 0.0419], ["Si", 0.3745, 0.6264, 0.0391], ["Si", 0.6244, 0.3773, 0.0362], ["Si", 0.878, 0.1265, 0.0386], ["Si", 0.6227, 0.8754, 0.0437], ["Si", 0.8784, 0.6225, 0.0441], ["Si", 0.9815, 0.2781, 0.9996], ["Si", 0.2751, 0.9778, 0.0064], ["Si", 0.0179, 0.7254, 0.0033], ["Si", 0.23, 0.5291, 0.9965], ["Si", 0.5198, 0.2195, 0.0004], ["Si", 0.7246, 0.0174, 0.0036], ["Si", 0.478, 0.7788, 0.0023], ["Si", 0.7813, 0.4856, 0.0008], ["Nb", 0.9495, 0.6154, 0.7855], ["O", 0.644, 0.9839, 0.5995], ["Nb", 0.6959, 0.3622, 0.8483], ["O", 0.2661, 0.3441, 0.7549], ["O", 0.983, 0.0041, 0.9332], ["O", 0.383, 0.4645, 0.6963], ["Nb", 0.0305, 0.9196, 0.7692], ["Nb", 0.8669, 0.8711, 0.9247], ["O", 0.5947, 0.8868, 0.8108], ["O", 0.6006, 0.2718, 0.8811], ["O", 0.269, 0.538, 0.8308], ["O", 0.3516, 0.2829, 0.6542], ["O", 0.7187, 0.0008, 0.7459], ["O", 0.5286, 0.4439, 0.6168], ["O", 0.2882, 0.1314, 0.7234], ["Nb", 0.1578, 0.8244, 0.8672], ["O", 0.9886, 0.8226, 0.8799], ["O", 0.1874, 0.7173, 0.4494], ["O", 0.9108, 0.9722, 0.5711], ["O", 0.0535, 0.4404, 0.7965], ["O", 0.9485, 0.7731, 0.9625], ["Nb", 0.3053, 0.5358, 0.8951], ["O", 0.2869, 0.0408, 0.802], ["O", 0.4146, 0.0125, 0.6582], ["O", 0.7557, 0.2771, 0.7411], ["O", 0.6277, 0.1219, 0.9883], ["O", 0.4414, 0.6503, 0.6624], ["Nb", 0.4784, 0.0028, 0.6004], ["O", 0.1455, 0.0256, 0.5293], ["Nb", 0.2306, 0.5133, 0.7795], ["O", 0.3637, 0.6004, 0.7573], ["Ga", 0.6132, 0.1423, 0.4865], ["O", 0.6329, 0.4093, 0.7993], ["O", 0.7801, 0.7076, 0.8085], ["O", 0.0333, 0.0355, 0.4515], ["Nb", 0.3124, 0.9367, 0.6971], ["O", 0.5054, 0.0264, 0.4584], ["O", 0.9434, 0.5839, 0.8415], ["Nb", 0.0483, 0.9014, 0.5495], ["O", 0.5395, 0.5129, 0.4487], ["O", 0.7261, 0.1761, 0.8152], ["O", 0.2937, 0.383, 0.5907], ["O", 0.6041, 0.5239, 0.7192], ["Ga", 0.3107, 0.5974, 0.5427], ["O", 0.9119, 0.7956, 0.7551], ["O", 0.5359, 0.4683, 0.9514], ["O", 0.5348, 0.2325, 0.7201], ["O", 0.451, 0.6154, 0.8923], ["O", 0.4052, 0.8517, 0.5986], ["O", 0.6827, 0.2283, 0.4458], ["O", 0.0425, 0.2373, 0.9564], ["O", 0.0408, 0.5213, 0.4439], ["O", 0.7187, 0.0525, 0.5137], ["O", 0.1477, 0.9273, 0.73], ["Nb", 0.74, 0.673, 0.5053], ["O", 0.1219, 0.4297, 0.886], ["O", 0.1097, 0.8384, 0.8093], ["O", 0.019, 0.1609, 0.8675], ["O", 0.2053, 0.6833, 0.8946], ["O", 0.8681, 0.3213, 0.8513], ["O", 0.0239, 0.8051, 0.5044], ["O", 0.3751, 0.8804, 0.9876], ["Ga", 0.7486, 0.957, 0.5555], ["O", 0.5047, 0.106, 0.7869], ["Nb", 0.1161, 0.1084, 0.9264], ["Nb", 0.604, 0.5943, 0.9303], ["O", 0.202, 0.2207, 0.4437], ["O", 0.8772, 0.3782, 0.9867], ["O", 0.6981, 0.5198, 0.8758], ["Nb", 0.8636, 0.1019, 0.8448], ["O", 0.1314, 0.81, 0.5871], ["O", 0.7607, 0.9412, 0.963], ["O", 0.2525, 0.2347, 0.5212], ["O", 0.745, 0.697, 0.4482], ["O", 0.1885, 0.962, 0.8941], ["O", 0.407, 0.4687, 0.5275], ["O", 0.7537, 0.5654, 0.9604], ["O", 0.1566, 0.5642, 0.5236], ["O", 0.1928, 0.2676, 0.8236], ["O", 0.4304, 0.1648, 0.5848], ["O", 0.7574, 0.789, 0.5451], ["O", 0.8805, 0.8731, 0.4204], ["Nb", 0.3738, 0.2938, 0.5507], ["O", 0.0518, 0.1097, 0.7722], ["Nb", 0.7144, 0.8373, 0.7738], ["O", 0.3713, 0.3717, 0.418], ["O", 0.4098, 0.8279, 0.7232], ["Nb", 0.6511, 0.1516, 0.7603], ["Ga", 0.8014, 0.6539, 0.861], ["O", 0.2811, 0.4984, 0.9506], ["Nb", 0.0639, 0.6377, 0.4855], ["O", 0.8503, 0.5251, 0.7545], ["Ga", 0.708, 0.4342, 0.7487], ["Nb", 0.4405, 0.8675, 0.4971], ["Nb", 0.0532, 0.3469, 0.8468], ["Nb", 0.4419, 0.9757, 0.8269], ["O", 0.2352, 0.8314, 0.6634], ["O", 0.9922, 0.249, 0.5014], ["O", 0.659, 0.5362, 0.5234], ["O", 0.5748, 0.7788, 0.4932], ["Nb", 0.4797, 0.64, 0.7151], ["O", 0.1204, 0.6278, 0.9873], ["O", 0.2564, 0.192, 0.9016], ["O", 0.1106, 0.6321, 0.7618], ["O", 0.7516, 0.7522, 0.9008], ["O", 0.3437, 0.8485, 0.8417], ["O", 0.5438, 0.7277, 0.9617], ["O", 0.2109, 0.052, 0.9694], ["Ga", 0.2708, 0.7686, 0.6138], ["Nb", 0.4219, 0.2286, 0.9011], ["O", 0.3696, 0.869, 0.4313], ["O", 0.796, 0.0155, 0.8837], ["Nb", 0.3798, 0.2869, 0.7067], ["O", 0.3387, 0.7511, 0.5208], ["O", 0.8874, 0.9765, 0.8071], ["Nb", 0.1099, 0.1548, 0.4879], ["O", 0.4666, 0.9771, 0.5377], ["O", 0.3849, 0.3796, 0.8793], ["O", 0.8658, 0.3742, 0.4193], ["O", 0.9011, 0.6056, 0.5045], ["O", 0.3067, 0.6103, 0.5988], ["Ga", 0.548, 0.4398, 0.4969], ["O", 0.5263, 0.2744, 0.5113], ["Nb", 0.2105, 0.1675, 0.7767], ["O", 0.6272, 0.751, 0.7385], ["O", 0.4508, 0.2367, 0.9561], ["O", 0.459, 0.0716, 0.8722], ["Nb", 0.3847, 0.4722, 0.634]]}, "definitions": "The barrier for holes is the channel's valence edge less the insulator's, and that for electrons is the insulator's conduction edge less the channel's. By our own rule, the glass's valence edge passes over one filled level for every 20 anions, which in oxides usually puts it 0.2 to 0.7 eV under the highest, and with nitrogen can put it further. Its conduction edge passes over up to as many empty levels that are spread over fewer than ten atoms.", "run_times": ["r²SCAN and HSE06 on the channel's crystal in our DFT code (8 atoms): 26 s on 16 vCPUs (Intel Xeon).", "melt, quench and vibrations of the glass with PET-MAD, 6 runs (99 atoms): 1,712 to 1,786 s each on 4 vCPUs (AMD EPYC).", "r²SCAN relaxation of the glass in our DFT code, 6 runs (99 atoms): 192 to 906 s each on 16 vCPUs (AMD EPYC, Intel Xeon).", "levels of the glass in our DFT code, once with HSE06 and twice with dielectric-dependent PBE0, 6 runs (99 atoms): 352 to 685 s each on 16 vCPUs (AMD EPYC, Intel Xeon).", "melt and quench of the insulator on the channel with PET-MAD, 10 runs (216 atoms): 612 to 1,655 s each on 16 vCPUs (AMD EPYC, Intel Xeon).", "r²SCAN relaxation of the stack in our DFT code, 10 runs (216 atoms): 164 to 648 s each on 16 vCPUs (AMD EPYC, Intel Xeon)."]}